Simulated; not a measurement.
{"formula": "Y2Cu2O5", "space_group": "Pnma", "property": "magnetic ordering temperature, exchange couplings and magnons", "method": {"name": "r²SCAN linear response, with a classical Monte Carlo", "program": "The DFT code and UppASD 6.0.2"}, "notes": ["The spins are turned slightly, with all the electrons free to relax, and the energy is mapped on E = −Σ J e·e over pairs of unit vectors, so a positive J favours parallel spins.", "The Curie–Weiss temperature is much rougher than an ordering temperature, and can have the wrong sign where couplings compete.", "A coupling's neighbours are the number of such pairs that an atom of its first site has, on average.", "With the same couplings, quantum spins S would have mean-field and Curie–Weiss temperatures (S + 1)/S times as large as these classical ones.", "An element's sites are numbered as they come in the structure.", "The remaining notes are on the crystal's structure and ground state.", "A real form can lie above another if it is made at high pressure or temperature. DFT can also misrank two forms, as r²SCAN puts rutile above anatase, and hcp Co above bcc.", "r²SCAN can choose the wrong magnetic order, or give one to a crystal that really has none."], "caution": "Some of these results are doubtful; see the notes after them.", "structure": {"cell": {"a": 6.199, "b": 11.182, "c": 7.133}, "sites": [["Y", "8d", 0.2483, 0.0223, 0.1201], ["Cu", "4c", 0.4095, 0.25, 0.8811], ["Cu", "4c", 0.4301, 0.25, 0.352], ["O", "4c", 0.2509, 0.25, 0.1175], ["O", "8d", 0.0684, 0.5874, 0.3568], ["O", "8d", 0.0982, 0.588, 0.8882]], "relaxed_in": "r²SCAN", "starting_structure": "a measured one from the Crystallography Open Database"}, "values": {"neel_temperature_K": 44, "mean_field_temperature_K": 208, "curie_weiss_temperature_K": -128, "model_keeps_the_order": true, "magnon_bandwidth_meV": 141, "fastest_magnon_speed_km_per_s": 31, "mean_spins_with_what_they_induce_μB": {"Cu1": 0.82, "Cu2": 0.81}, "chief_couplings": [{"pair": "Cu1–Cu2", "distance_Å": 3.36, "neighbours": 1, "spins": "opposed", "J_meV": -32.1}, {"pair": "Cu1–Cu2", "distance_Å": 3.53, "neighbours": 1, "spins": "parallel", "J_meV": 4.5}, {"pair": "Cu1–Cu2", "distance_Å": 3.75, "neighbours": 1, "spins": "parallel", "J_meV": 1.5}, {"pair": "Cu1–Cu2", "distance_Å": 3.78, "neighbours": 1, "spins": "parallel", "J_meV": 0.8}, {"pair": "Cu1–Cu2", "distance_Å": 5.92, "neighbours": 2, "spins": "half opposed", "J_meV": 0.2}, {"pair": "Cu2–Cu2", "distance_Å": 3.42, "neighbours": 2, "spins": "opposed", "J_meV": -11.1}, {"pair": "Cu1–Cu1", "distance_Å": 3.62, "neighbours": 2, "spins": "parallel", "J_meV": 1.5}]}, "ground_state": {"method": "r²SCAN", "program": "dft", "energy_above_hull_meV_per_atom": 47, "magnetic_order": "antiferromagnetic"}, "notes_on_the_results": {"notes": ["In this calculation it is an insulator. The moment on O1 (0.19 μB) counts as induced, and not as a spin. Induced moments are by Hirshfeld's partitioning.", "All of one atom's couplings add up to: Cu1 +39.8, Cu2 +64.0 meV. In such a sum each counts as positive where it favours this order. The model fades them out between 7 and 14 Å, and each sum is of the faded ones, though the chief couplings are given whole. In the model, parallel spins lie 43 meV per spin above this order, with the structure held.", "This order isn't quite stable in the model, but cooling it in UppASD finds nothing that is lower by a thousandth of its energy.", "In one direction its order has next to no stiffness, since its layers or chains are hardly coupled or since couplings cancel, and a lone layer or chain of such spins never quite orders. So the Monte Carlo's figure is only an estimate: the temperature at which the order spreads across the finite sample that was simulated, or across one of its layers. Whether and where the real crystal orders would depend on its anisotropy and on quantum fluctuations, which are left out.", "The magnons are from linear spin-wave theory without anisotropy. The long waves' speed in the slowest direction couldn't be settled.", "The response is on a k-mesh of 48 points, with a smearing of 0.05 eV.", "On Cu, r²SCAN's magnons are probably too high, as Sr₂CuO₂Cl₂'s are by nearly half.", "The remaining notes are on the crystal's structure and ground state.", "Another structure of this formula, a measured one (COD 1539599) in space group Pna2_1, lies 16 meV per atom below the crystal.", "Without a U, the gap in r²SCAN of a compound with moments on an open d shell can be several times too narrow."]}, "run_times": {"this_property": ["r²SCAN single point (72 atoms, 16 k-points, spin-polarised, light settings): 1.9 min on 16 vCPUs (AMD EPYC).", "r²SCAN single point with exchange couplings (72 atoms, 48 k-points, spin-polarised): 3.0 min on 60 vCPUs (Intel Xeon).", "UppASD, classical Heisenberg Monte Carlo temperature scan with the model's ground state and spin waves (16 spins and 1,504 couplings per cell, supercells of some thousands of spins): 4.8 min on 2 vCPUs (AMD EPYC).", "UppASD, classical Heisenberg Monte Carlo temperature scan with the model's ground state and spin waves, repeated with runs 16 times as long (16 spins and 1,504 couplings per cell, supercells of some thousands of spins): 24 min on 4 vCPUs (AMD EPYC).", "Together these used 5.3 vCPU-hours."]}}